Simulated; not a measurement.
{"formula": "BaCr5S8", "space_group": "C2/m", "property": "plasma frequency and Fermi velocity", "method": {"name": "r²SCAN", "program": "The DFT code and BoltzTraP2 26.3.1", "known_error": "In our tests on 28 metals, its plasma frequencies missed the measured ones by 13% in the median and were mostly too high, most of all in the magnets Fe and FeSn, at 1.7 and 2.6 times the measured."}, "notes": ["BoltzTraP2 interpolated the bands from 322 irreducible k-points. The sums over the Fermi surface are at 300 K, without spin–orbit coupling. The plasma frequency is Drude's, unscreened. All electrons are taken to have one mean free path λ, which isn't calculated. Correlations that make electrons heavier are left out.", "These are the figures of the magnetic order that is given, and can change much with that order.", "The remaining notes are on the crystal's structure and ground state.", "Without a U, r²SCAN can turn an insulating sulfide or selenide with moments into a metal, as r²SCAN did GaV₄S₈ in our tests, though most such metals had no gap in HSE06 either.", "r²SCAN can give a metal moments that are too large, or that the real one lacks, and can choose the wrong order.", "r²SCAN's large moments on Cr made several metals' volumes over 5% too large in our tests.", "r²SCAN puts the magnetic metals Cr, Fe and Co too low in energy beside many of their compounds, so this crystal's energy above the hull may be too high."], "caution": "The crystal's structure or ground state is in some doubt; see the notes after the results.", "values": {"plasma_frequency_eV": 0.66, "rms_fermi_velocity_1e5_m_per_s": 0.69, "resistivity_times_mean_free_path_1e-16_ohm_m2": 89.2, "lowest_plasma_frequency_eV": 0.34, "highest_plasma_frequency_eV": 0.98, "resistivity_times_mean_free_path_along_best_axis_1e-16_ohm_m2": 44.0, "resistivity_times_mean_free_path_along_worst_axis_1e-16_ohm_m2": 266}, "structure": {"cell": {"a": 17.494, "b": 3.574, "c": 8.576, "beta": 105.42}, "sites": [["Ba", "2a", 0, 0, 0], ["Cr", "2d", 0, 0.5, 0.5], ["Cr", "4i", 0.1568, 0, 0.4711], ["Cr", "4i", 0.2056, 0, 0.8384], ["S", "4i", 0.0739, 0, 0.653], ["S", "4i", 0.2642, 0, 0.3445], ["S", "4i", 0.3359, 0, 0.0136], ["S", "4i", 0.4182, 0, 0.6856]], "relaxed_in": "r²SCAN", "starting_structure": "a calculated one from the Alexandria database"}, "ground_state": {"method": "r²SCAN", "program": "dft", "energy_above_hull_meV_per_atom": 23, "magnetic_order": "antiferromagnetic", "kind_of_order_is_decided_in_this_method": false}, "notes_on_the_results": {"notes": ["The plasma frequency is 0.98 eV along b, 0.48 at 2° from the normal to the bc plane and 0.34 at 2° from c, with a root mean square of 0.66. On their own k-mesh, these sums have 0.64 states per eV and atom at the Fermi level.", "The resistivity times λ is 44.0 × 10⁻¹⁶ Ω m² along b, 139 normal to the bc plane and 266 along c, with a harmonic mean of 89.2.", "The remaining notes are on the crystal's structure and ground state.", "The magnetic order is undecided, since the lowest states are too close to rank with confidence.", "The ground state's Fermi level lies about 0.1 eV above a gap of about 0.9 eV, with 2 electrons between them for every 28 atoms."]}, "run_times": {"this_property": ["r²SCAN single point with band energies, 5 runs (28 atoms, 225 k-points, spin-polarised): from 41 s (bands at 56 k-points) to 2.2 min (bands at 322 k-points) on 16 vCPUs (AMD EPYC), summing to 8.0 min.", "BoltzTraP2, band interpolation and Boltzmann transport, 3 runs (28 atoms, 10 bands): from 2 s (56 irreducible k-points) to 5 s (322 irreducible k-points) on 4 vCPUs (AMD EPYC), summing to 10 s.", "Together these used 2.1 vCPU-hours."]}}